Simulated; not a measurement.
{"formula": "Co2NiGa2", "space_group": "Cmcm", "property": "orbital make-up of the electronic states", "method": {"name": "r²SCAN, with Löwdin's projections of the states", "program": "our DFT code", "known_error": "In our tests on 61 crystals, our DFT code and VASP agreed within 0.05 eV on a centre and 1 point on a share nine times in ten, but another choice of orbitals often changes a share by 10 to 60% of itself, and typically moves a centre by 0.1 eV, or by 0.3 for an early metal's d and 0.7 for a metal's p."}, "notes": ["Our DFT code projects the states on free atoms' orbitals, made orthogonal by Löwdin's method, and our own script averages over energy, so counts and shares are approximate.", "A shell's centre is the mean energy of the middle 80% of its filled states, over all its element's atoms, and its marks are the means around their 10% and 90% points. Its count includes its share of the bonds, so a formally empty shell has one too.", "Energies are from the Fermi level, and states are counted down to −12 eV, or −17 for Ga 4s and Ga 4p. A shell may have gaps between its marks, so its centre is a mean and needn't be a level. Weight in a distant band can pull a mark far out, and the centre too.", "Densities of states are of both spins, and are converged to about 5%, except beside narrow peaks and in dips. Those at the Fermi level are averaged over about 0.1 eV, so beside a steep edge they take in its tail.", "The rest of the states lies in shells that aren't named, such as most elements' outer s, or in no orbital, as between the atoms. Most metals' empty p shells aren't projected on, so their neighbours' counts and shares take in part of that weight.", "The remaining notes are on the crystal's structure and ground state.", "r²SCAN puts the magnetic metals Cr, Fe and Co too low in energy beside many of their compounds, so one that has been made can seem unstable, most of all where that element is among its competing phases.", "r²SCAN can give a metal moments that are too large, or that the real one lacks, and can choose the wrong order."], "structure": {"cell": {"a": 2.938, "b": 20.085, "c": 3.956}, "sites": [["Co", "4c", 0, 0.0518, 0.25], ["Co", "4c", 0, 0.2497, 0.25], ["Ni", "4c", 0, 0.8511, 0.25], ["Ga", "4c", 0, 0.4513, 0.25], ["Ga", "4c", 0, 0.6516, 0.25]], "relaxed_in": "r²SCAN", "starting_structure": "a calculated one from the Alexandria database"}, "values": {"filled_shells": {"Co 3d": {"electrons_per_atom": 7.9, "centre_eV": -2.32, "lower_mark_eV": -4.5, "upper_mark_eV": -0.7}, "Ni 3d": {"electrons_per_atom": 8.9, "centre_eV": -2.12, "lower_mark_eV": -3.9, "upper_mark_eV": -0.9}, "Ga 4s": {"electrons_per_atom": 1.1, "centre_eV": -7.78, "lower_mark_eV": -10.8, "upper_mark_eV": -4.0}, "Ga 4p": {"electrons_per_atom": 2.5, "centre_eV": -4.56, "lower_mark_eV": -8.9, "upper_mark_eV": -1.4}}, "states_at_the_fermi_level_per_eV_per_atom": 0.47, "mean_states_per_eV_per_atom_in_ranges_from_the_fermi_level": {"−1.5 to 0 eV": 1.13, "−0.3 to 0 eV": 0.56, "0 to 0.3 eV": 0.43, "0 to 1.5 eV": 0.53}, "shares_at_the_fermi_level_percent": {"Co 3d": 54, "Ni 3d": 21, "Ga 4p": 15, "Ga 4s": 3, "the rest": 7}, "states_at_the_fermi_level_per_eV_per_atom_of_its_element": {"Co 3d": 0.64, "Ni 3d": 0.5, "Ga 4s": 0.032, "Ga 4p": 0.18}}, "ground_state": {"method": "r²SCAN", "program": "our DFT code", "energy_above_hull_meV_per_atom": 54, "magnetic_order": "ferromagnetic"}, "notes_on_the_results": {"notes": ["Within 1.5 eV of the Fermi level the density of states, per eV and atom and averaged over about 0.1 eV, is highest (2.05) at −1.40 eV. Within 1.5 eV of the Fermi level it is lowest (0.41) at +0.15 eV."]}, "run_times": {"this_property": ["Our DFT code, r²SCAN single point with density of states (10 atoms, 1,296 k-points, 8,993-point k-mesh for the density of states, spin-polarised): 4.5 min on 16 vCPUs (Intel Xeon)."]}}